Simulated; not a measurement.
{"formula": "CuAlO2", "space_group": "R-3m", "property": "the electronic and static permittivities, Born charges and optical vibrations at Γ", "method": {"name": "the dielectric response, starting from the crystal as relaxed in B3LYP", "program": "our DFT code", "run_in": "B3LYP", "as_run": ["Our DFT code calculated the response to a field and the vibrations at Γ by perturbation theory in B3LYP, for the relaxed crystal."], "by_quantity": ["birefringence: B3LYP, of the electrons alone, at long wavelengths; in size", "refractive index: B3LYP, of the electrons alone, at long wavelengths"], "in_general": "Perturbation theory gives the electronic permittivity and, except in most magnets, the Born charges. Where it can't take the ground state's functional, another stands in. Harmonic vibrations give the ions' part. Against measurements, r²SCAN's electronic permittivity was typically 5% off (HSE06's 2%), at worst 31% high or 66% low, and the top frequency 3%. Across 120 crystals, r²SCAN's static permittivity was typically 4% off below 20, and 21% above. Our DFT code gives the electrons' response and force constants. A repeat uses VASP. Our own scripts take slopes where runs give only forces or Berry phases, impose symmetry and sum rules, find the modes, and apply Gonze and Lee's formulas."}, "notes": ["Our DFT code calculated the response to a field and the vibrations at Γ by perturbation theory in B3LYP, for the relaxed crystal."], "values": {"electronic_permittivity": 4.45, "static_permittivity": 8.4, "refractive_index": 2.11, "birefringence": 0.225, "lowest_optical_vibration_at_Γ_in_cm⁻¹": 157, "highest_vibration_at_Γ_without_the_longitudinal_shift_in_cm⁻¹": 758, "highest_vibration_at_Γ_with_the_longitudinal_shift_in_cm⁻¹": 871}, "structure": {"cell": {"a": 2.882, "c": 17.031}, "sites": [["Cu", "3a", 0, 0, 0], ["Al", "3b", 0, 0, 0.5], ["O", "6c", 0, 0, 0.1102]], "relaxed_in": "B3LYP", "starting_structure": "a calculated one from the Materials Project"}, "notes_on_the_results": {"notes": ["Electronic permittivity ε∞, with the ions held: 4.76 in the plane of a and b and 3.83 along c, with a mean of 4.45. Well below the gap and above the vibrations, the mean gives a refractive index of 2.110, and the birefringence is 0.225, with the lower index for a field along c.", "Born charges in e, as means over directions: Cu +1.01 (principal values +0.77, +0.77 and +1.49), Al +3.04, O −2.03.", "Static permittivity, with the ions free and the cell held: 9.51 in the plane of a and b and 6.28 along c, with a mean of 8.44. Of the 3.98 that the ions add to the mean, 3.06 comes from the vibration at 470 cm⁻¹ (kinetic energy 52% O and 48% Al) and 0.81 from that at 680 cm⁻¹ (61% O and 37% Al). The lowest vibration that adds 0.1 or more is at 157 cm⁻¹ (48% Cu, 30% Al and 22% O), and adds 0.11. The polar vibrations' mean frequency, weighted by what each adds and taken over inverse squares, is 447 cm⁻¹.", "Optical vibrations at Γ, without the longitudinal shift, in cm⁻¹: 157* (×2), 411 (×2), 452*, 470* (×2), 680*, 758. Those marked * are infrared-active. The lowest one's kinetic energy is 48% Cu, 30% Al and 22% O, and the highest one's 100% O. With the field that a long polar wave brings, the highest frequency in any direction is 871 cm⁻¹, and that vibration's kinetic energy is 62% O and 34% Al."]}, "run_times": {"this_calculation": ["Our DFT code, B3LYP DFPT Γ-point phonons with their ground state (4 atoms, 432 k-points): 4.9 min on 16 vCPUs (Intel Xeon).", "Our DFT code, B3LYP single point (4 atoms, 100 k-points): 11 s on 16 vCPUs (AMD EPYC).", "Our DFT code, B3LYP DFPT permittivity and Born charges with their ground state, 2 runs (4 atoms): 32 s (100 k-points) and 84 s (400 k-points) on 16 vCPUs (AMD EPYC).", "Together these used 1.9 vCPU-hours."]}}